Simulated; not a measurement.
{"formula": "MgZn2WN4", "space_group": "I-42m", "property": "infrared spectrum", "method": {"name": "r²SCAN, from the harmonic vibrations at Γ and the Born charges", "program": "dft", "known_error": "In our tests of r²SCAN on 200 measured infrared and Raman lines of 41 crystals, half of the frequencies were within 1.6% and nine in ten within 7%, soft ones worst, but no intensity was compared with a measurement."}, "notes": ["By symmetry, the optical modes are 2A1 + 2B1, seen in Raman spectra alone; 4B2 + 6E, seen in both Raman and infrared spectra; and A2, seen in neither.", "Only a few kinds of bond are examined in naming a mode's motion, so it may also stretch others.", "The lines are at their harmonic, transverse frequencies. Stability away from Γ wasn't calculated. Intensities are areas, averaged over directions and for a mole of the formula as it's written. A relative one has the largest as 100, and is null where symmetry forbids the line. Brackets give the direction of the field that is absorbed. Only the main shares of the kinetic energy are given.", "The values leave out spin–orbit coupling.", "The remaining notes are on the crystal's structure and ground state.", "The gap in r²SCAN is typically 20 to 30% too narrow, by our tests."], "structure": {"cell": {"a": 4.699, "c": 8.965}, "sites": [["Mg", "2a", 0, 0, 0], ["Zn", "4d", 0, 0.5, 0.25], ["W", "2b", 0, 0, 0.5], ["N", "8i", 0.2305, 0.2305, 0.3804]], "relaxed_in": "r²SCAN", "starting_structure": "a calculated one from the Alexandria database"}, "values": {"infrared_active_lines": 10, "strongest_line_cm-1": 720, "its_intensity_km_per_mol": 3303, "total_intensity_km_per_mol": 8048, "highest_polar_longitudinal_frequency_cm-1": 839, "lines": [{"frequency_cm-1": 157, "symmetry": "B1", "relative_intensity": null, "raman_active": true, "kinetic_energy": "Zn 97%"}, {"frequency_cm-1": 162, "symmetry": "E (⊥ c)", "relative_intensity": 2, "raman_active": true, "kinetic_energy": "Zn 61%, W 30%"}, {"frequency_cm-1": 186, "symmetry": "E (⊥ c)", "relative_intensity": 0, "raman_active": true, "kinetic_energy": "Zn 93%"}, {"frequency_cm-1": 201, "symmetry": "B2 (∥ c)", "relative_intensity": 5, "raman_active": true, "kinetic_energy": "W 41%, Zn 40%"}, {"frequency_cm-1": 269, "symmetry": "B2 (∥ c)", "relative_intensity": 2, "raman_active": true, "kinetic_energy": "Mg 65%, Zn 26%"}, {"frequency_cm-1": 303, "symmetry": "E (⊥ c)", "relative_intensity": 10, "raman_active": true, "kinetic_energy": "Mg 62%, N 21%"}, {"frequency_cm-1": 448, "symmetry": "E (⊥ c)", "relative_intensity": 27, "raman_active": true, "kinetic_energy": "N 91%"}, {"frequency_cm-1": 466, "symmetry": "B2 (∥ c)", "relative_intensity": 22, "raman_active": true, "kinetic_energy": "N 80%, Mg 16%"}, {"frequency_cm-1": 472, "symmetry": "E (⊥ c)", "relative_intensity": 14, "raman_active": true, "kinetic_energy": "N 73%, Mg 26%"}, {"frequency_cm-1": 496, "symmetry": "A2", "relative_intensity": null, "raman_active": false, "kinetic_energy": "N 100%"}, {"frequency_cm-1": 537, "symmetry": "A1", "relative_intensity": null, "raman_active": true, "kinetic_energy": "N 100%"}, {"frequency_cm-1": 550, "symmetry": "B1", "relative_intensity": null, "raman_active": true, "kinetic_energy": "N 97%"}, {"frequency_cm-1": 719, "symmetry": "B2 (∥ c)", "relative_intensity": 60, "raman_active": true, "kinetic_energy": "N 91%", "motion": "stretches W–N"}, {"frequency_cm-1": 720, "symmetry": "E (⊥ c)", "relative_intensity": 100, "raman_active": true, "kinetic_energy": "N 91%", "motion": "stretches W–N"}, {"frequency_cm-1": 899, "symmetry": "A1", "relative_intensity": null, "raman_active": true, "kinetic_energy": "N 100%", "motion": "stretches W–N"}]}, "ground_state": {"method": "r²SCAN", "program": "dft", "energy_above_hull_meV_per_atom": 10, "magnetic_order": "none"}, "notes_on_the_results": {"notes": ["The Born charges, as means over directions and each element's atoms, are 2.17 for Mg, 2.16 for Zn, 3.68 for W and −2.54 for N. A line's dipole needn't follow from the mean Born charges, since their principal values run from 1.37 to 2.56 for Mg and from −4.36 to −1.44 for N."]}, "run_times": {"this_property": ["r²SCAN DFPT Γ-point phonons, permittivity and Born charges with their ground state (8 atoms, 147 k-points, further k-points of its own for the field's response): 15 s on 16 vCPUs (Intel Xeon)."]}}